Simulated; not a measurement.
{"formula": "Sc2TiRu3", "space_group": "P4/mmm", "property": "plasma frequency and Fermi velocity", "method": {"name": "r²SCAN", "program": "The DFT code and BoltzTraP2 26.3.1", "known_error": "In our tests on 28 metals, its plasma frequencies missed the measured ones by 13% in the median and were mostly too high, most of all in the magnets Fe and FeSn, at 1.7 and 2.6 times the measured."}, "notes": ["BoltzTraP2 interpolated the bands from 528 irreducible k-points. The sums over the Fermi surface are at 300 K, without spin–orbit coupling. The plasma frequency is Drude's, unscreened. All electrons are taken to have one mean free path λ, which isn't calculated. Correlations that make electrons heavier are left out."], "values": {"plasma_frequency_eV": 6.12, "rms_fermi_velocity_1e5_m_per_s": 6.19, "resistivity_times_mean_free_path_1e-16_ohm_m2": 8.88, "lowest_plasma_frequency_eV": 5.73, "highest_plasma_frequency_eV": 6.31, "resistivity_times_mean_free_path_along_best_axis_1e-16_ohm_m2": 8.47, "resistivity_times_mean_free_path_along_worst_axis_1e-16_ohm_m2": 9.81}, "structure": {"cell": {"a": 3.136, "c": 9.522}, "sites": [["Sc", "2g", 0, 0, 0.3314], ["Ti", "1a", 0, 0, 0], ["Ru", "1d", 0.5, 0.5, 0.5], ["Ru", "2h", 0.5, 0.5, 0.1547]], "relaxed_in": "r²SCAN", "starting_structure": "a calculated one from the Alexandria database"}, "ground_state": {"method": "r²SCAN", "program": "dft", "energy_above_hull_meV_per_atom": 4, "magnetic_order": "none"}, "notes_on_the_results": {"notes": ["The plasma frequency is 6.31 eV in the ab plane and 5.73 along c, with a root mean square of 6.12. On their own k-mesh, these sums have 0.58 states per eV and atom at the Fermi level.", "The resistivity times λ is 8.47 × 10⁻¹⁶ Ω m² in the ab plane and 9.81 along c, with a harmonic mean of 8.88."]}, "run_times": {"this_property": ["r²SCAN single point with band energies, 4 runs (6 atoms, 486 k-points): from 13 s (bands at 90 k-points) to 22 s (bands at 320 k-points) on 4 vCPUs (AMD EPYC), summing to 72 s.", "r²SCAN single point with band energies (6 atoms, 486 k-points, bands at 528 k-points): 9 s on 16 vCPUs (AMD EPYC).", "BoltzTraP2, band interpolation and Boltzmann transport, 3 runs (6 atoms): from 9 s (6 bands, 90 irreducible k-points) to 17 s (7 bands, 528 irreducible k-points) on 4 vCPUs (AMD EPYC), summing to 38 s.", "Together these used 9.7 vCPU-minutes."]}}